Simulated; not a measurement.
{"formula": "Mg2Pd8Zn", "space_group": "P4/mmm", "property": "orbital make-up of the electronic states", "method": {"name": "r²SCAN, with Löwdin's projections of the states", "program": "our DFT code", "known_error": "In our tests on 61 crystals, our DFT code and VASP agreed within 0.05 eV on a centre and 1 point on a share nine times in ten, but another choice of orbitals often changes a share by 10 to 60% of itself, and typically moves a centre by 0.1 eV, or by 0.3 for an early metal's d and 0.7 for a metal's p."}, "notes": ["Our DFT code projects the states on free atoms' orbitals, made orthogonal by Löwdin's method, and our own script averages over energy, so counts and shares are approximate.", "A shell's centre is the mean energy of the middle 80% of its filled states, over all its element's atoms, and its marks are the means around their 10% and 90% points. Its count includes its share of the bonds, so a formally empty shell has one too.", "In our tests against measurement (in arXiv:1505.05245 and arXiv:2007.11150), r²SCAN put the d states of Zn and Cd 1.6 to 3.2 eV too high.", "Energies are from the Fermi level, and states are counted down to −12 eV, or −17 for Zn 3d. A shell may have gaps between its marks, so its centre is a mean and needn't be a level. Weight in a distant band can pull a mark far out, and the centre too.", "Densities of states are of both spins, and are converged to about 5%, except beside narrow peaks and in dips. Those at the Fermi level are averaged over about 0.1 eV, so beside a steep edge they take in its tail.", "The rest of the states lies in shells that aren't named, such as most elements' outer s, or in no orbital, as between the atoms. Most metals' empty p shells aren't projected on, so their neighbours' counts and shares take in part of that weight."], "values": {"filled_shells": {"Pd 4d": {"electrons_per_atom": 9.5, "centre_eV": -2.48, "lower_mark_eV": -4.2, "upper_mark_eV": -0.8}, "Zn 3d": {"electrons_per_atom": 10.0, "centre_eV": -7.02, "lower_mark_eV": -7.1, "upper_mark_eV": -6.2}}, "states_at_the_fermi_level_per_eV_per_atom": 0.8, "mean_states_per_eV_per_atom_in_ranges_from_the_fermi_level": {"−1.5 to 0 eV": 1.34, "−0.3 to 0 eV": 0.91, "0 to 0.3 eV": 0.47, "0 to 1.5 eV": 0.3}, "shares_at_the_fermi_level_percent": {"Pd 4d": 84, "the rest": 16}, "states_at_the_fermi_level_per_eV_per_atom_of_its_element": {"Pd 4d": 0.92, "Zn 3d": 0.005}}, "structure": {"cell": {"a": 3.98, "c": 10.78}, "sites": [["Mg", "2g", 0, 0, 0.3242], ["Pd", "2e", 0, 0.5, 0.5], ["Pd", "2h", 0.5, 0.5, 0.3202], ["Pd", "4i", 0, 0.5, 0.1416], ["Zn", "1a", 0, 0, 0]], "relaxed_in": "r²SCAN", "starting_structure": "a calculated one from the Alexandria database"}, "ground_state": {"method": "r²SCAN", "program": "our DFT code", "energy_above_hull_meV_per_atom": 92, "magnetic_order": "none"}, "notes_on_the_results": {"notes": ["Within 1.5 eV of the Fermi level the density of states, per eV and atom and averaged over about 0.1 eV, is highest (2.33) at −1.45 eV. Within 1.5 eV of the Fermi level it is lowest (0.15) at the upper end of that range."]}, "run_times": {"this_property": ["Our DFT code, r²SCAN single point with density of states (11 atoms, 324 k-points, 1,734-point k-mesh for the density of states): 23 s on 16 vCPUs (Intel Xeon)."]}}